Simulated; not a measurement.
{"property": "core-level binding energies and their shifts (XPS)", "surface": "dried amorphous SiO₂, with strained, exposed Si and 1.4 free OH per nm²", "species": "MeSO3H (methanesulfonic acid), adsorbed whole. 1 of its O is bonded to 1 Si of the surface. It donates 1 hydrogen bond.", "structure_from": "r²SCAN+rVV10 in our DFT code relaxed it, after a search with a learned potential. It's the lowest structure found in which the adsorbate stays whole, but the search also met a lower product of a reaction.", "series": ["Core levels after adsorption of MeSO3H on amorphous SiO₂, changing how the surface is ended"], "slab": "The slab was cut from a glass that the learned potential PET-MAD-S 1.6 quenched from the melt, and that r²SCAN+rVV10 relaxed to zero stress. Its lower part is held, and the cut bonds there are capped with H or OH. That potential chose which silanols to condense, and annealed the top, and r²SCAN+rVV10 then chose among several forms. Here its cell has 61 O, 29 Si, 12 H, C and S in all, on 1.45 nm², which makes 0.69 of the added species per nm². This is one patch of 1.5 nm² of one glass, whose sites differ from each other and from other patches'. It has strained small rings, and hollows about 5 Å deep. Its two silanols are a vicinal pair, with no hydrogen bond. One top Si is strongly flattened, and may be unusually reactive. The clean face is metastable, as a rearranged form of a slab of 95 atoms lies about 2.4 eV lower in r²SCAN+rVV10.", "definition": "A binding energy is the energy that takes one electron out of that atom's core shell, with the other electrons relaxed and the nuclei held, as in the main line of an X-ray photoelectron spectrum (XPS). It counts from the clean face's vacuum level, with the substrate's own lines held where they are on the clean face, as spectra are aligned in practice. A measured spectrum counts from the sample's Fermi level, and so lies several eV lower, so it's the distances between the lines here, the substrate's included, that compare with one. A shift is this line less the other, so that a positive one is a higher binding energy. Its initial-state part is the change in the depth of the shell's Kohn–Sham level without a hole, and its final-state part is the rest, which is negative where the hole is better screened. Satellites, multiplets and vibrations are left out.", "method": "Plane-wave PAW DFT in VASP 6.6.1, in r²SCAN, HSE06 and PBEsol, all on that one structure, with a cutoff of 450 eV, real-space projectors, Gaussian smearing of 0.05 eV, the Γ point, and the Coulomb kernel cut off across the vacuum. The PAW files are O, Si_GW, H, C and S_GW. Each energy is the difference of two self-consistent total energies, with and without the hole (ΔSCF). The hole is spherical and has no spin, and the rest of the core is frozen. The runs have no spin. The electron leaves the slab. Our own classical correction turns the thin slab, with a hole in every cell, into a thick solid with one hole. It treats the hole as a charge in a layered dielectric (after Komsa and Pasquarello, Phys. Rev. Lett. 110, 095505, 2013), whose permittivity is the slab's own answer to a field in r²SCAN. With a hole the bands' fillings are held, with few or no empty bands, so VASP's warnings of too few bands and of their order are expected. The energy is minimised until a step gains under 3 meV, or for at most 16 steps (twice, if those still gain over 30), in PBEsol from the ground state's orbitals, and then in each other functional from the last one's. That aims at the state which grows out of the ground state, though where the hole pulls an empty level down, electrons can drift into it. Charges are Bader's, from critic2, and count the hole's own. They're only a rough guide to a shift, since a hole makes its atom's basin swell, and the border between two atoms of one element moves easily. So a species' gain of Bader electrons overstates what the hole draws from the slab, most of all where its atom is bonded to the surface. A bond here is a distance within about 0.4 Å of the sum of two covalent radii.", "scale": "The calculation gives only differences, so each functional is made to match one measured line of each element, which no shift depends on: O 1s at 539.9 eV in H2O gas (as given by Ozaki et al., 2016); S 2p3/2 at 170.2 eV in H2S gas (as given by Jolly, 1980); C 1s at 290.84 eV in CH4 gas (as given by Wang and Chong, 2025); Si 2p3/2 at 107.1 eV in SiH4 gas (our estimate from the 107.3 eV that Ozaki et al., 2016 give for Si 2p, which we take for the doublet's centre).", "known_errors": "Our lab check was on OH, water and small molecules on oxides, half of them on TiO₂. r²SCAN missed 14 measured shifts between two lines of one element in one sample by 0.30 eV on average, or 11% of their mean size (HSE06 by 0.31 eV and PBEsol by 0.29 eV), and by 1.1 at most, and had the right sign in 14 of the 14 of 0.2 eV or more. It missed 4 distances between lines of unlike elements by 0.34 eV on average, or 0.16% (HSE06 by 0.26 eV and PBEsol by 0.53 eV), and by 0.5 at most. That met our own marks. It had no case like this one, with such a species on this sort of substrate, so these values' errors may be larger. On the molecules by which we chose the PAW files, r²SCAN's shifts differed on average from those of all-electron PySCF, whose whole core relaxes, by 0.03 eV for O (2%; 8 molecules; 0.05 eV in the final-state part alone), 0.29 eV for S (6%; 6 molecules; 0.05 eV in the final-state part alone), 0.05 eV for C (1%; 10 molecules; 0.03 eV in the final-state part alone) and 0.18 eV for Si (7%; 6 molecules; 0.11 eV in the final-state part alone). In tests on a few insulators and semiconductors, a line moved by 0.03 eV on average and 0.16 at most with the holes twice as far apart, at the same coverage (21 holes, in PBEsol); by 0.03 eV on average and 0.10 at most with a thicker slab (9 holes, in PBEsol); by 0.01 eV on average and 0.08 at most with a finer k-mesh (15 holes, in PBEsol); by 0.03 eV on average and 0.13 at most with a cutoff of 600 eV and exact projectors (9 holes, in r²SCAN). Between our thin slabs of one compound, the distance of the substrate's own lines from each other varies by up to about 0.4 eV (0.7 in SrTiO₃). No shift of a surface species from a free molecule was checked against measurements, and such a one also has the error of the face's vacuum level. The lines are for this coverage, and include the field of the species in the other cells. In three PBEsol tests outside metals, a quarter of the coverage moved a line by 0.14 to 0.37 eV, or 14 to 27% of the species' change to the vacuum level. A line also depends on its structure: bonds 0.02 Å shorter moved one molecule's Hf 4f by 0.22 eV.", "substrate": {"about": "Its own lines are of a hole on one atom near the clean slab's middle, which is only 5 Å under its outermost atoms, moved by their initial-state shifts to the mean of that element's atoms there.", "binding_energy_eV": {"Si 2p3/2": {"r²SCAN": 108.81, "HSE06": 108.85, "PBEsol": 108.57}, "O 1s": {"r²SCAN": 538.17, "HSE06": 538.16, "PBEsol": 538.18}}, "standard_deviation_of_those_atoms'_levels_in_r²SCAN_eV": {"Si": 0.18, "O": 0.16}, "electronic_permittivity_in_the_slab's_middle_in_r²SCAN": 2.3, "change_of_the_vacuum_level_from_the_clean_face's_in_r²SCAN_eV": -0.3}, "lines": [{"line": "O 1s", "atom": "O1", "which_is": "O in MeSO3H, bonded to S, and to Si of the surface", "atoms_like_it_with_itself": 1, "bond_lengths_ang": {"S": [1.5], "surface Si": [1.81]}, "height_over_the_clean_face's_outermost_heavy_atom_ang": 0.2, "binding_energy_eV": {"r²SCAN": 539.73, "HSE06": 539.74, "PBEsol": 539.69}, "shifts": [{"from": "the substrate's own line", "eV": {"r²SCAN": 1.56, "HSE06": 1.58, "PBEsol": 1.52}, "initial-state_part_in_r²SCAN_eV": 1.64, "final-state_part_in_r²SCAN_eV": -0.08}, {"from": "free MeSO3H's O bonded to S", "eV": {"r²SCAN": 1.33, "HSE06": 1.34, "PBEsol": 1.22}, "initial-state_part_in_r²SCAN_eV": 2.36, "final-state_part_in_r²SCAN_eV": -1.03}], "in_r²SCAN": {"bader_charge_without_and_with_the_hole_e": [-1.42, -0.81], "species'_gain_of_bader_electrons_with_the_hole": 0.14, "correction_for_the_hole's_images_already_included_eV": 2.35}}, {"line": "S 2p3/2", "atom": "S2", "which_is": "S in MeSO3H, bonded to 3 O and C", "atoms_like_it_with_itself": 1, "bond_lengths_ang": {"O": [1.42, 1.5, 1.55], "C": [1.76]}, "height_over_the_clean_face's_outermost_heavy_atom_ang": 0.9, "binding_energy_eV": {"r²SCAN": 175.77, "HSE06": 175.99, "PBEsol": 175.35}, "shifts": [{"from": "free MeSO3H's S bonded to 3 O and C", "eV": {"r²SCAN": 0.9, "HSE06": 0.92, "PBEsol": 0.8}, "initial-state_part_in_r²SCAN_eV": 1.85, "final-state_part_in_r²SCAN_eV": -0.95}], "in_r²SCAN": {"bader_charge_without_and_with_the_hole_e": [3.11, 2.27], "species'_gain_of_bader_electrons_with_the_hole": 0.13, "correction_for_the_hole's_images_already_included_eV": 2.39}}, {"line": "C 1s", "atom": "C3", "which_is": "C in MeSO3H, bonded to 3 H and S", "atoms_like_it_with_itself": 1, "bond_lengths_ang": {"H": [1.09, 1.09, 1.09], "S": [1.76]}, "height_over_the_clean_face's_outermost_heavy_atom_ang": 0.4, "binding_energy_eV": {"r²SCAN": 292.23, "HSE06": 292.32, "PBEsol": 292.13}, "shifts": [{"from": "free MeSO3H's C bonded to 3 H and S", "eV": {"r²SCAN": 0.09, "HSE06": 0.11, "PBEsol": 0.03}, "initial-state_part_in_r²SCAN_eV": 0.98, "final-state_part_in_r²SCAN_eV": -0.89}], "in_r²SCAN": {"bader_charge_without_and_with_the_hole_e": [-0.21, -1.22], "species'_gain_of_bader_electrons_with_the_hole": 0.09, "correction_for_the_hole's_images_already_included_eV": 2.37}}, {"line": "O 1s", "atom": "O4", "which_is": "O in MeSO3H, bonded to H and S", "atoms_like_it_with_itself": 1, "bond_lengths_ang": {"H": [1.0], "S": [1.55]}, "hydrogen_bonds": ["donated to O, 1.70 Å from the H"], "height_over_the_clean_face's_outermost_heavy_atom_ang": 0.5, "binding_energy_eV": {"r²SCAN": 540.39, "HSE06": 540.43, "PBEsol": 540.27}, "shifts": [{"from": "the substrate's own line", "eV": {"r²SCAN": 2.22, "HSE06": 2.27, "PBEsol": 2.09}, "initial-state_part_in_r²SCAN_eV": 2.1, "final-state_part_in_r²SCAN_eV": 0.12}, {"from": "free MeSO3H's O bonded to H and S", "eV": {"r²SCAN": 0.09, "HSE06": 0.11, "PBEsol": 0.02}, "initial-state_part_in_r²SCAN_eV": 1.13, "final-state_part_in_r²SCAN_eV": -1.04}], "in_r²SCAN": {"bader_charge_without_and_with_the_hole_e": [-1.35, -0.82], "species'_gain_of_bader_electrons_with_the_hole": 0.13, "correction_for_the_hole's_images_already_included_eV": 2.37}}, {"line": "O 1s", "atom": "O5", "which_is": "O in MeSO3H, bonded to S", "atoms_like_it_with_itself": 1, "bond_lengths_ang": {"S": [1.42]}, "height_over_the_clean_face's_outermost_heavy_atom_ang": 2.3, "binding_energy_eV": {"r²SCAN": 538.99, "HSE06": 539.02, "PBEsol": 539.0}, "shifts": [{"from": "the substrate's own line", "eV": {"r²SCAN": 0.83, "HSE06": 0.86, "PBEsol": 0.82}, "initial-state_part_in_r²SCAN_eV": 0.67, "final-state_part_in_r²SCAN_eV": 0.16}, {"from": "free MeSO3H's O bonded to S (the one at 538.48 eV in r²SCAN, 1.43 Å from its heavy neighbour)", "eV": {"r²SCAN": 0.51, "HSE06": 0.52, "PBEsol": 0.43}, "initial-state_part_in_r²SCAN_eV": 1.29, "final-state_part_in_r²SCAN_eV": -0.78}], "in_r²SCAN": {"bader_charge_without_and_with_the_hole_e": [-1.28, -0.69], "species'_gain_of_bader_electrons_with_the_hole": 0.11, "correction_for_the_hole's_images_already_included_eV": 2.47}}, {"line": "Si 2p3/2", "atom": "Si6", "which_is": "surface Si bonded to 4 O, and to O of the species", "atoms_like_it_with_itself": 1, "bond_lengths_ang": {"O": [1.7, 1.72, 1.73, 1.75], "species O": [1.81]}, "height_over_the_clean_face's_outermost_heavy_atom_ang": -1.5, "binding_energy_eV": {"r²SCAN": 109.52, "HSE06": 109.6, "PBEsol": 109.23}, "shifts": [{"from": "the substrate's own line", "eV": {"r²SCAN": 0.71, "HSE06": 0.75, "PBEsol": 0.66}, "initial-state_part_in_r²SCAN_eV": 0.91, "final-state_part_in_r²SCAN_eV": -0.2}], "in_r²SCAN": {"bader_charge_without_and_with_the_hole_e": [3.23, 3.37], "correction_for_the_hole's_images_already_included_eV": 2.18}}], "agreement_of_the_functionals": {"shifts_whose_sign_they_agree_on": 7, "shifts_whose_sign_they_disagree_on": 0, "other_shifts_within_0.1_eV_of_zero_in_one_or_more": 2, "their_mean_span": "0.10 eV, or 11% of the shifts' mean size"}, "clean_face's_top_atoms'_binding_energies_in_r²SCAN_eV": ["O bonded to H and Si, 0.3 Å deep: 538.64", "Si bonded to 4 O, 1.1 Å deep: 109.34", "O bonded to 2 Si, 1.6 Å deep: 537.91"], "structure": {"about": "In Å, with z along the outward normal. The atoms with lines are numbered, and the rest of the species and the slab's nearest atoms follow.", "cell_ang": [[12.048, 0.0, 0.0], [-0.184, 12.041, 0.0], [0.0, 0.0, 23.0]], "atoms": ["O1 0.00 0.00 0.00", "S2 0.20 -1.30 0.71", "C3 -0.95 -2.50 0.15", "O4 1.58 -1.83 0.24", "O5 0.16 -1.14 2.11", "Si6 -0.56 0.37 -1.68", "H -0.70 -3.44 0.66", "H -0.91 -2.59 -0.93", "H -1.94 -2.17 0.47", "H 1.62 -2.80 -0.04", "O 0.42 1.37 -2.64", "O 2.24 -4.20 -0.77", "O -1.26 1.83 -1.09", "O -2.10 -0.44 -1.63", "O 0.37 -1.00 -2.23", "Si 3.47 -3.52 -1.74", "O -2.44 -5.26 -0.53", "O 2.55 -2.61 -2.70", "O -1.90 0.89 -4.13", "Si -2.58 2.65 -1.47", "O -0.04 -5.94 -0.98", "Si 1.56 -5.70 -1.16", "Si 0.50 2.11 -4.06", "Si -3.69 -0.03 -1.80", "Si 1.56 -1.42 -3.25", "O -1.73 -1.74 -4.02", "O 4.71 -2.55 -1.23", "O -3.80 1.51 -1.21", "H -3.39 -5.39 -0.49", "Si -2.68 -0.50 -4.40"]}, "run_times": ["the ground state of a slab in VASP, in PBEsol and then r²SCAN and then HSE06, with its answer to a field (104 atoms): 1,139 s on 16 vCPUs (AMD EPYC).", "a core hole of a slab in VASP, in PBEsol and then r²SCAN and then HSE06, 6 runs (104 atoms): 348 to 675 s each on 16 vCPUs (AMD EPYC, Intel Xeon)."]}